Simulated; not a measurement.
{"material": "amorphous In₅₆Mg₂₄Si₂₀ oxide", "nominal_atomic_percent": {"In": 22.58, "Mg": 9.68, "O": 59.68, "Si": 8.06}, "how_its_cells_were_made": "The learned potential PET-MAD-S 1.6 cooled 6 melts of about 99 atoms (starting temperature 3200 to 3900 K) at 71 to 86 K/ps, with its pressure corrected to DFT's, to 45% of their starting temperature, and then to 300 K in a few ps. VASP, in r²SCAN+rVV10 without spin, then relaxed each glass's atoms and volume at 0 K. Springs kept the hot anions from pairing. So fast a quench leaves more disorder than a real glass has, and the composition may really crystallise or unmix.", "cell": "Number 2 of 6. One cell's values scatter about the glass's.", "atoms_in_the_cell": {"In": 22, "Mg": 9, "O": 58, "Si": 8}, "structure": {"method": "A learned potential's quench, last relaxed in r²SCAN+rVV10 by our DFT code.", "cubic_cell_side_angstrom": 10.662, "positions_angstrom": {"In": [[7.55, 0.16, 3.9], [3.32, 2.72, 10.66], [8.39, 5.21, 9.41], [2.96, 1.39, 7.9], [6.19, 6.48, 6.89], [3.78, 5.23, 8.89], [3.24, 4.38, 5.81], [8.53, 7.51, 4.31], [1.46, 10.38, 10.14], [2.36, 10.24, 5.11], [5.88, 2.64, 8.32], [1.57, 7.27, 5.03], [3.37, 8.25, 7.65], [10.49, 3.01, 5.38], [1.83, 7.12, 0.12], [5.73, 7.7, 9.88], [10.41, 8.06, 7.38], [7.01, 9.83, 7.19], [1.73, 1.9, 2.76], [0.16, 3.89, 0.21], [0.5, 5.05, 7.88], [9.02, 9.02, 10.01]], "Mg": [[5.43, 8.74, 4.69], [6.42, 3.66, 0.55], [8.9, 1.91, 8.66], [1.75, 5.04, 2.63], [7.33, 8.35, 1.61], [5.15, 1.69, 5.19], [6.1, 0.35, 10.13], [8.57, 3.86, 2.6], [10.45, 9.63, 2.97]], "O": [[6.96, 9.3, 10.54], [5.52, 8.52, 7.96], [2.96, 0.15, 3.12], [9.46, 8.06, 2.34], [5.87, 1.26, 3.41], [9.16, 10.01, 4.97], [0.41, 6.13, 1.41], [1.62, 7.03, 7.21], [1.76, 5.2, 9.62], [8.94, 4.13, 6.49], [3.91, 2.22, 1.93], [4.53, 1.38, 9.39], [3.95, 3.4, 7.66], [8.81, 0.06, 2.19], [6.09, 10.53, 5.51], [1.82, 3.49, 1.28], [5.11, 6.13, 3.55], [9.54, 0.49, 10.26], [3.14, 6.26, 1.66], [8.51, 7.18, 0.32], [1.39, 3.73, 6.6], [9.71, 1.38, 6.77], [1.74, 1.74, 9.64], [6.33, 1.73, 0.85], [10.02, 3.61, 9.02], [7.11, 0.84, 8.48], [6.52, 4.1, 2.48], [0.44, 8.57, 9.84], [2.68, 10.03, 8.46], [4.14, 8.42, 2.91], [3.64, 7.26, 9.57], [7.01, 7.86, 5.75], [2.53, 9.15, 0.91], [5.7, 7.14, 1.22], [4.2, 5.99, 6.94], [2.42, 5.6, 4.36], [9.73, 6.39, 8.44], [6.84, 4.92, 5.04], [6.5, 6.0, 8.86], [0.66, 9.86, 6.56], [6.97, 8.84, 3.4], [8.78, 9.15, 7.98], [3.58, 8.6, 5.6], [8.98, 4.89, 0.8], [1.3, 8.9, 3.86], [4.65, 3.62, 4.44], [4.75, 4.16, 10.34], [0.54, 0.95, 4.66], [0.59, 0.45, 1.56], [7.41, 3.36, 9.48], [0.76, 3.5, 3.61], [9.56, 2.52, 1.42], [8.41, 2.78, 4.33], [8.79, 5.82, 3.02], [3.34, 1.25, 5.88], [6.58, 2.67, 6.31], [10.15, 7.13, 5.51], [4.79, 10.45, 1.37]], "Si": [[3.5, 9.68, 2.08], [10.27, 0.19, 5.83], [5.74, 4.63, 3.78], [9.42, 6.47, 1.6], [5.24, 1.3, 1.95], [4.48, 6.91, 2.26], [7.72, 3.58, 5.6], [9.69, 0.95, 1.17]]}}, "density": {"method": "The volume that VASP's r²SCAN+rVV10 gave after the learned potential's quench.", "known_error": "It was 4% from the measured density (root mean square) in 45 oxide glasses and dense films.", "g_per_cm3": 5.34}, "thermal_conductivity": {"method": "Calculated by the harmonic theory of Allen and Feldman, in r²SCAN+rVV10 without spin, by our plane-wave PAW DFT code. That relaxed the cell's atoms again at its volume, to 0.003 eV/Å, and found its force constants by perturbation theory, at 500 eV and Γ. They were interpolated to 4×4×4 wavevectors, with the long-ranged forces of the Born charges. A mode's diffusivity sums its couplings to the others by the heat flux, and we gave that sum's delta function a Gaussian's standard deviation of 1.2 meV, which is four spacings of the lower half of the modes. The modes have Bose–Einstein statistics, and the structure is frozen at every temperature. Anharmonicity, the long free paths of sound waves, any electrons' heat and a film's interfaces are left out.", "known_error": "It usually reads low, and it failed its check on films. For about 55 bulk oxide glasses at room temperature, it gave a median 0.8 of the measured value, and 0.65 to 1.1 for eight in ten. About a quarter of those were measured as diffusivities, which we multiplied by our own heat capacities. For 19 oxide and nitride films the median was 0.8 too, but that range was 0.5 to 1.6, and it predicted the changes between one laboratory's films no better than assuming none. In–Zn and In–Ga–Zn oxides read 0.45 to 0.75, and no oxide of Hf or Zr could be checked. Other temperatures are nearly unchecked, and the cold values can be much lower still, as Si₃N₄'s was at 100 K.", "cautions": ["Some of these results are doubtful; see the notes after them."], "at_300_k_w_per_m_k": 0.752, "along_x_y_and_z_at_300_k_w_per_m_k": [0.754, 0.775, 0.726], "by_temperature_w_per_m_k": {"100 K": 0.411, "150 K": 0.548, "200 K": 0.642, "250 K": 0.707, "300 K": 0.752, "400 K": 0.807, "500 K": 0.838, "600 K": 0.856}, "notes_on_the_results": {"cautions": ["In this cell, some interpolated modes away from Γ are imaginary, and are left out."]}}, "dielectric_response": {"method": "Perturbation theory in r²SCAN+rVV10 by our DFT code, on a shifted 2×2×2 mesh, with the ions' part from the harmonic modes at Γ. One soft mode can dominate that part in a cell.", "known_error": "These weren't themselves checked against measurements. In 356 oxide cells both constants were a median 2% above those of a method in VASP, whose static constant erred by about 25% against measured oxides. That one was 1.6 to 1.8 times too high for five of nine films with much La or Zr, and only 0.4 to 0.6 of the four highest measured constants, those of Nb₂O₅, SrTa₂O₆, LaLuO₃ and a bismuth borate.", "electronic_dielectric_constant": 3.65, "static_dielectric_constant": 14.9, "mean_born_charges_e": {"In": 3.12, "Mg": 2.14, "O": -1.96, "Si": 3.26}}, "run_times": ["r²SCAN+rVV10 relaxation, perturbation theory with a field and Allen–Feldman sums in our DFT code (97 atoms): 516 s on 16 vCPUs (AMD EPYC)."]}